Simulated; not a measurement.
{"formula": "PF5", "space_group": "P6_3/mmc", "property": "electric field gradients and quadrupole couplings", "method": {"name": "r²SCAN+rVV10", "program": "dft", "known_error": "In our tests on 74 crystals, 83 quadrupole couplings of various elements lay typically 10% from the measured ones, and within 25% four times in five, though small ones can be far off."}, "notes": ["The gradients are for atoms at rest. Vzz is the tensor's principal value of largest size. A site's number counts its element's sites in the structure's order.", "The remaining notes are on the crystal's structure and ground state.", "In a crystal of molecules, the gap in r²SCAN+rVV10 was typically 35 to 45% narrower than by G₀W₀ in our tests."], "caution": "The crystal's structure or ground state is in some doubt; see the notes after the results.", "values": {"sites": {"P": {"Vzz_1e21_V_per_m2": -1.46, "asymmetry": 0.0}, "F1": {"Vzz_1e21_V_per_m2": 18.7, "asymmetry": 0.0, "Vzz_axis": "along c (towards a neighbouring P)"}, "F2": {"Vzz_1e21_V_per_m2": 19.0, "asymmetry": 0.5, "Vzz_axis": "at right angles to c (towards a neighbouring P)"}}}, "structure": {"cell": {"a": 5.397, "c": 5.934}, "sites": [["P", "2c", "1/3", "2/3", 0.25], ["F", "4f", "1/3", "2/3", 0.5186], ["F", "6h", 0.169, 0.338, 0.25]], "relaxed_in": "r²SCAN+rVV10", "starting_structure": "a calculated one from the Materials Project"}, "ground_state": {"method": "r²SCAN+rVV10", "program": "dft", "energy_above_hull_meV_per_atom": 0, "magnetic_order": "none"}, "notes_on_the_results": {"notes": ["By Löwdin's projections, F1's p orbital along the axis of Vzz holds 1.70 electrons, and the two across it 1.94 each on average; F2's p orbital along the axis of Vzz holds 1.69 electrons, and the two across it 1.92 each on average. These counts move charge from anions to cations, so they compare only between sites with like neighbours, and to about 0.03 electron. In our tests such counts followed large changes of a gradient, but not always those of about 10%.", "The remaining notes are on the crystal's structure and ground state.", "Learned potentials relaxed some other structures of this formula and put them higher, and DFT didn't calculate them, so one may still be lower."]}, "run_times": {"this_property": ["r²SCAN+rVV10 single point with electric field gradients (12 atoms, 7×7×7 k-mesh): 9 s on 4 vCPUs (AMD EPYC).", "r²SCAN+rVV10 single point (12 atoms, 7×7×7 k-mesh): 12 s on 4 vCPUs (AMD EPYC).", "Together these used 84 vCPU-seconds."]}}